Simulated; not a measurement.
{"formula": "SrO2", "space_group": "I4/mmm", "property": "relaxed structure and ground state", "method": {"name": "r²SCAN+D3", "program": "dft", "in_general": "The crystal is relaxed with density functional theory in a plane-wave PAW code, using r²SCAN+D3, with spin. That is r²SCAN, a meta-GGA functional, with the D3(BJ) correction for dispersion forces. DFT starts from a learned potential's guess (PET-MAD or PET-OMat) where that lies near the starting structure, and from the starting structure too where the guess goes far. A few collinear magnetic orders are tried wherever a moment survives, and the relaxation keeps the starting symmetry unless such an order lowers it. All this is at 0 K, for perfectly ordered crystals, without zero-point energy, spin–orbit coupling or a Hubbard U. D3 adds an attraction between pairs of atoms, whose strength goes by their elements and their numbers of neighbours. It is used with Becke–Johnson damping and without its three-body term. D4 has one, but its pair terms differ too, since they depend on charges and have other fitted numbers. In the binding between layers, chains or molecules, that difference outweighed the triples in about half of 38 crystals that we compared. For some elements the pairs' strength can change abruptly with the number of neighbours, which put steps of up to 75 meV per atom in the energies of their measured crystals as we scaled the cells. Such steps turned up with Cr, Mn, Fe, Co, Ni, Ge, Mo, Tc, Ru, Pd, In, Sn, W, Re, Tl and Pb, though seldom with some of them."}, "structure": {"cell": {"a": 3.526, "c": 6.635}, "sites": [["Sr", "2a", 0, 0, 0], ["O", "4e", 0, 0, 0.388]], "relaxed_in": "r²SCAN+D3", "starting_structure": "a measured one from the Crystallography Open Database", "before_relaxation": {"space_group": "I4/mmm", "cell": {"a": 3.55, "c": 6.55}, "sites": [["Sr", "2a", 0, 0, 0], ["O", "4e", 0, 0, 0.397]]}}, "values": {"volume_Å3_per_atom": 13.75, "density_g_per_cm3": 4.82, "formation_energy_eV_per_atom": -2.149, "band_gap_eV": 3.47, "least_direct_gap_eV": 3.47, "magnetic_order": "none"}, "measured": ["Measured at an unlisted temperature: a = 3.550 Å and c = 6.550 Å (Zeitschrift für Kristallographie 92, 344, 1935; COD 1010114). Cells that old were often given in kX units, and so may be 0.2% too short. The relaxed volume is 0.1% smaller. In the measured cell, the relaxed fractional coordinates put every atom within 0.06 Å of its measured place."], "notes_on_the_results": {"notes": ["Relaxed SrO₂: space group I4/mmm, 3 atoms in the primitive cell, 13.75 Å³ per atom, 4.82 g/cm³", "Neighbours: Sr has 10 O (2 at 2.57 and 8 at 2.60 Å). O has 1 O at 1.49 Å and 5 Sr (1 at 2.57 and 4 at 2.60 Å). The shortest Sr–Sr distance is 3.53 Å.", "Formation energy: −2.149 eV per atom, from fcc Sr (space group Fm-3m, ferromagnetic in r²SCAN+D3, unlike the real metal; the moments lower it by about 8 meV per atom) and O₂ molecules.", "Magnetism: no moments survive from a start with parallel spins.", "Band gap (r²SCAN+D3): 3.47 eV, direct, at the zone-boundary point k = (0, 0, 1). Here k is in the reciprocal axes of the conventional cell."]}, "run_times": {"this_calculation": ["r²SCAN+D3 single point, 2 runs (3 atoms): 4 s (972 k-points) and 5 s (200 k-points, spin-polarised) on 4 vCPUs (AMD EPYC).", "r²SCAN+D3 relaxation (3 atoms, 200 k-points, 5 steps): 5 s on 4 vCPUs (AMD EPYC).", "r²SCAN+D3 single point with band energies, 2 runs (3 atoms, 200 k-points): 3 s (bands at 3 k-points) and 5 s (bands at 163 k-points) on 4 vCPUs (AMD EPYC).", "s-dftd3, D3 dispersion energies at several volumes (3 atoms): 2 s on 4 vCPUs (AMD EPYC).", "Together these used 96 vCPU-seconds."]}}